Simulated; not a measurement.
{"formula": "CrPSe2S2", "space_group": "C2/m", "property": "dielectric response", "method": {"name": "r²SCAN+rVV10 finite displacements for the vibrations and the Born charges, by forces and Berry phases, and HSE06 perturbation theory for the electronic permittivity, at 0 K, in its magnetic order", "program": "dft", "known_error": "In our tests of this method on magnetic insulators in which HSE06 gave a value, most of them with a U, the electronic permittivity was typically 5% from the measured one (12 crystals, whose mean errors reached 10%), and the static one typically 7% (15, many measured at room temperature, whose mean errors reached 21%), but no tested crystal was made of layers or chains."}, "notes": ["Perturbation theory here doesn't take r²SCAN with spin, so the electronic permittivity is HSE06's, on the same structure.", "The indices and the reflectance, at normal incidence, hold well below the gap and above the vibrations, and the polarisability is by Clausius and Mossotti's relation. A single permittivity is a mean over directions, and the single index and the reflectance follow from the mean electronic permittivity. The principal indices are listed lowest first, and the birefringence is their spread.", "Tensors have x along a and y in the plane of a and b, and a Born tensor is that of the atom at its site's listed position, with a row for each direction of the field. An element's sites are numbered in the structure's order.", "The listed frequencies are harmonic, at Γ and transverse, with each degenerate set given once. Stability away from Γ wasn't calculated.", "The remaining notes are on the crystal's structure and ground state.", "Without a U, the gap in r²SCAN+rVV10 of a compound with moments on an open d shell can be several times too narrow.", "r²SCAN+rVV10 can choose the wrong magnetic order, or give one to a crystal that really has none."], "caution": "Some of these results are doubtful; see the notes after them.", "structure": {"cell": {"a": 11.299, "b": 7.524, "c": 6.19, "beta": 91.71}, "sites": [["Cr", "4g", 0, 0.2436, 0], ["P", "4i", 0.2017, 0, 0.8396], ["Se", "4i", 0.1282, 0, 0.172], ["Se", "4i", 0.3985, 0, 0.7896], ["S", "8j", 0.1352, 0.2276, 0.7098]], "relaxed_in": "r²SCAN+rVV10", "starting_structure": "a calculated one from the Open Quantum Materials Database"}, "values": {"static_permittivity": 8.51, "electronic_permittivity": 6.83, "ionic_permittivity": 1.68, "refractive_index": 2.61, "principal_refractive_indices": [2.167, 2.741, 2.876], "birefringence": 0.709, "reflectance_below_the_gap": 0.199, "electronic_polarisability_Å3_per_formula_unit": 20.7, "static_permittivity_tensor": [[11.5, 0, -0.46], [0, 9.14, 0], [-0.46, 0, 4.89]], "electronic_permittivity_tensor": [[8.26, 0, -0.22], [0, 7.52, 0], [-0.22, 0, 4.71]], "born_charges_e": [{"site": "Cr", "mean": 1.74, "tensor": [[1.85, 0, 0.06], [0, 2.63, 0], [-0.34, 0, 0.74]]}, {"site": "P", "mean": 2.61, "tensor": [[4.45, 0, -0.86], [0, 2.72, 0], [-0.1, 0, 0.68]]}, {"site": "Se1", "mean": -0.5, "tensor": [[-0.54, 0, 0.11], [0, -0.99, 0], [0.25, 0, 0.01]]}, {"site": "Se2", "mean": -1.36, "tensor": [[-2.64, 0, -0.29], [0, -1.3, 0], [-0.12, 0, -0.15]]}, {"site": "S", "mean": -1.24, "tensor": [[-1.56, 0.44, 0.49], [0.51, -1.53, 0.14], [0.15, 0.15, -0.64]]}], "infrared_active_frequencies_cm-1": [119, 138, 143, 161, 186, 193, 195, 247, 258, 265, 304, 338, 422, 520, 583], "permittivity_that_each_adds": [0.03, 0.01, 0.11, 0.01, 0.01, 0.07, 0.0, 0.35, 0.23, 0.0, 0.2, 0.08, 0.4, 0.05, 0.14], "other_optical_frequencies_cm-1": [79, 93, 103, 117, 133, 141, 153, 162, 204, 210, 232, 247, 282, 302, 326, 432, 512, 576], "highest_polar_longitudinal_frequency_cm-1": 600}, "ground_state": {"method": "r²SCAN+rVV10", "program": "dft", "energy_above_hull_meV_per_atom": 0, "magnetic_order": "antiferromagnetic"}, "notes_on_the_results": {"notes": ["Light that passes straight through the layers has indices of 2.741 and 2.872, which differ by 0.131.", "For a field straight across the layers the static permittivity is 4.89. Of the 1.68 that the ions add to the mean permittivity, 0.40 comes from the vibration at 422 cm⁻¹ (kinetic energy 80% P and 14% Se), 0.35 from that at 247 cm⁻¹ (67% Cr and 25% Se) and 0.23 from that at 258 cm⁻¹ (74% Cr and 23% Se). The lowest vibration that adds 0.1 or more is at 143 cm⁻¹ (83% Se and 10% S), and adds 0.11. The polar vibrations' mean frequency, weighted by what each adds and taken over inverse squares, is 270 cm⁻¹. That leaves out those under 143 cm⁻¹, which together add only 0.04.", "The lowest optical vibration's kinetic energy is 50% S, 36% Se and 14% Cr, and the highest one's 60% P and 40% S.", "Where the gap without exact exchange is narrow or closed, as it is here, HSE06's electronic permittivity can be far off.", "The structure's symmetry forbids piezoelectricity.", "For comparison, the crystal was relaxed again and calculated wholly in PBEsol, with a U of 2.8 eV on Cr, without dispersion forces. Its volume there is 0.5% larger. Its gap on the k-mesh is then 1.09 eV. That gives a mean electronic permittivity of 8.81 and a static one of 10.4, with the lowest vibration at 69 cm⁻¹. That relaxation, and any run in PBEsol with phonons or Berry phases, count in this record's times, but not in its values."]}, "run_times": {"this_property": ["r²SCAN+rVV10 finite-difference Γ-point phonons with their ground state (24 atoms, 48 k-points, spin-polarised): 15 min on 16 vCPUs (Intel Xeon).", "r²SCAN+rVV10 single point with Berry-phase polarisation, 22 runs (24 atoms, 108 k-points, spin-polarised): 27 s to 4.0 min each on 16 vCPUs, summing to 43 min.", "HSE06 single point (24 atoms, 18 k-points, spin-polarised): 2.0 min on 16 vCPUs (Intel Xeon).", "HSE06 DFPT permittivity and Born charges with their ground state (24 atoms, 18 k-points, further k-points of its own for the field's response, spin-polarised): 24 min on 32 vCPUs (Intel Xeon).", "PBEsol+U single point (24 atoms, 18 k-points, spin-polarised): 17 s on 4 vCPUs (AMD EPYC).", "PBEsol+U relaxation, 2 runs (24 atoms, spin-polarised): 19 s (75 k-points, 2 steps) and 20 s (18 k-points, 9 steps) on 16 vCPUs (AMD EPYC).", "PBEsol+U single point with band energies, 2 runs (24 atoms, 75 k-points, spin-polarised): 31 s (bands at 42 k-points) and 32 s (bands at 32 k-points) on 16 vCPUs (AMD EPYC).", "PBEsol+U DFPT Γ-point phonons, permittivity and Born charges with their ground state (24 atoms, 48 k-points, further k-points of its own for the field's response, spin-polarised): 6.3 min on 16 vCPUs (Intel Xeon).", "Together these used 31 vCPU-hours."]}}